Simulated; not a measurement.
{"material": "Mg₂Au on Si(001)", "family": "metallic compounds on silicon and germanium", "design": {"semiconductor": "Si", "face": "(001)", "contact": "Mg2Au"}, "name": "Mg₂Au on Si(001)", "semiconductor": "Si", "semiconductor_face": "(001)", "contact": "Mg2Au", "contact_structure": "relaxed from COD 1510233", "contact_space_group": "Pnma", "spin": "none, so any magnetic order is left out", "terminating_element": null, "segregated_element": null, "method": "Periodic cells of alternating semiconductor and contact, each with two interfaces and its own orientation of the contact, which takes the strain. The learned potential PET-MAD chose each cell's endings and arrangement. Our DFT code then relaxed all but the semiconductor's middle in r²SCAN (PAW, 480 eV). A barrier joins r²SCAN's Fermi level to the bulk's HSE06 band edges through the electrostatic potential in that middle, with spin–orbit coupling in the valence edge. It and the interface energy are means of the cell's two interfaces. The interface energy is against the bulk semiconductor and the strained contact, whose strain energy is the learned potential's, at the chemical potentials given, which are in the middle of any range that is left free, and against the pure element for any added atoms. That with no reservoir has each cell at the potentials that favour it least, of those that the two crystals allow. A relaxation has settled once its forces are under 0.12 eV/Å and the next step promises under 0.03 eV, or once they are under 0.35 eV/Å and two steps have gained under 0.03 eV.", "check_against_measurements": {"summary": "This method failed its comparison with measurements on such contacts. Against published barriers of 12 compound contacts on Si and Ge, half of them sputtered nitrides and most with one reading, it was 0.30 eV off (root mean square). The difference between two contacts was 0.36 eV off, which is worse than the 0.26 eV of predicting none, and had the right sign in only 7 of 18 pairs that differ by 0.2 eV or more. Three of the nitrides, including the worst miss, had an amorphous layer at the interface, which the calculation lacks, but it fails without them too. SiGe and interface energies are unchecked. So these values are this method's, and aren't known to be a real contact's.", "properties": {}}, "notes": ["every interface is clean and at 0 K; the search lets the outer 3 to 4 Å of each crystal mix, which for a reactive metal can take up most or all of the contact, as that may be only 11 Å thick", "the search is short and can miss the lowest arrangement, and the barriers have no image lowering or band bending", "the k-mesh is shifted to leave out the zone's centre, so states at a band's very edge aren't sampled; a negative barrier means that the Fermi level lies in the band, and its size is rough", "VASP supplied the band edges' small steps from the k-mesh to the true extrema, and the spin–orbit shift"], "electron_barrier_eV": 0.43, "hole_barrier_eV": 0.69, "hse06_band_gap_eV": 1.12, "interface_energy_J_per_m2": 0.86, "interface_energy_with_no_reservoir_J_per_m2": 0.92, "values_are": "means over the cells", "cells_without_a_result": 0, "barrier_standard_error_eV": 0.1, "barrier_standard_error_is": "from the 0.14 eV by which such a contact's cells usually scatter", "chemical_potentials_against_the_elements_eV": {"Si": 0.0, "Mg": -0.39, "Au": -0.78}, "cells": [{"contact_face": "(100)", "contact_strains_percent": [2.5, -3.6], "area_angstrom2": 74.0, "formula": "Au16Mg34Si80", "electron_barrier_eV": 0.37, "hole_barrier_eV": 0.75, "interface_energy_J_per_m2": 0.81, "k_mesh": [4, 4, 1], "largest_force_eV_per_angstrom": 0.041, "relaxation_settled": true, "thickest_mixed_layer_angstrom": 0.0, "contact_atoms": 50, "contact_atoms_over_3.6_angstrom_from_the_semiconductors": 30, "structure_from_the_learned_potential": {"lattice_angstrom": [[3.846, 7.693, 0.0], [-7.693, 3.846, 0.0], [-2.886, 1.106, 34.753]], "species": ["Mg", "Mg", "Mg", "Mg", "Au", "Au", "Au", "Au", "Mg", "Mg", "Mg", "Mg", "Mg", "Si", "Si", "Si", "Si", "Si", "Si", "Si", "Si", "Si", "Si", "Si", "Si", "Si", "Si", "Si", "Si", "Si", "Si", "Si", "Si", "Si", "Si", "Si", "Si", "Si", "Si", "Si", "Si", "Si", "Si", "Si", "Si", "Si", "Si", "Si", "Si", "Si", "Si", "Si", "Si", "Si", "Si", "Si", "Si", "Si", "Si", "Si", "Si", "Si", "Si", "Si", "Si", "Si", "Si", "Si", "Si", "Si", "Si", "Si", "Si", "Si", "Si", "Si", "Si", "Si", "Si", "Si", "Si", "Si", "Si", "Si", "Si", "Si", "Si", "Si", "Si", "Si", "Si", "Si", "Si", "Mg", "Mg", "Mg", "Mg", "Mg", "Au", "Au", "Au", "Au", "Mg", "Mg", "Mg", "Mg", "Mg", "Mg", "Mg", "Mg", "Au", "Au", "Au", "Au", "Mg", "Mg", "Mg", "Mg", "Mg", "Mg", "Mg", "Mg", "Au", "Au", "Au", "Au", "Mg", "Mg", "Mg", "Mg"], "cartesian_positions_angstrom": [[1.499, 8.206, -14.056], [-2.936, 10.155, -14.07], [-1.018, 3.408, -13.614], [-4.961, 5.316, -13.151], [0.091, 5.831, -12.864], [0.086, 1.013, -12.715], [-3.616, 2.885, -12.406], [-3.826, 7.78, -12.287], [-1.128, 8.226, -12.566], [2.544, 6.565, -11.795], [-2.264, 5.142, -11.606], [1.139, 3.76, -11.448], [-5.997, 3.339, -11.059], [-0.034, 1.681, -10.336], [0.001, 6.554, -10.336], [0.028, 9.143, -10.232], [-3.918, 6.532, -10.031], [-3.806, 8.946, -9.96], [-5.862, 5.801, -8.884], [-1.898, 1.867, -8.919], [1.864, 5.805, -8.879], [-1.882, 5.904, -8.886], [-1.828, 9.526, -8.753], [-1.924, 3.866, -7.612], [-5.723, 3.859, -7.516], [1.808, 3.867, -7.488], [1.973, 7.704, -7.469], [-1.9, 7.675, -7.347], [0.057, 7.685, -6.084], [-3.809, 3.853, -6.157], [-3.909, 7.695, -6.125], [-7.646, 3.844, -6.127], [-0.073, 3.853, -6.124], [0.0, 9.616, -4.76], [-3.846, 5.77, -4.76], [-3.846, 9.616, -4.76], [0.0, 1.923, -4.76], [0.0, 5.77, -4.76], [1.923, 5.77, -3.4], [-1.923, 1.923, -3.4], [-1.923, 5.77, -3.4], [-1.923, 9.616, -3.4], [-5.77, 5.77, -3.4], [1.923, 7.693, -2.04], [-1.923, 3.846, -2.04], [-1.923, 7.693, -2.04], [-5.77, 3.846, -2.04], [-5.77, 7.693, -2.04], [-3.846, 7.693, -0.68], [-7.693, 3.846, -0.68], [0.0, 3.846, -0.68], [0.0, 7.693, -0.68], [-3.846, 3.846, -0.68], [-3.846, 9.616, 0.68], [0.0, 1.923, 0.68], [0.0, 5.77, 0.68], [0.0, 9.616, 0.68], [-3.846, 5.77, 0.68], [-1.923, 5.77, 2.04], [-1.923, 9.616, 2.04], [-5.77, 5.77, 2.04], [1.923, 5.77, 2.04], [-1.923, 1.923, 2.04], [-1.923, 7.693, 3.4], [-5.77, 3.846, 3.4], [-5.77, 7.693, 3.4], [1.923, 7.693, 3.4], [-1.923, 3.846, 3.4], [0.0, 3.846, 4.76], [0.0, 7.693, 4.76], [-3.846, 3.846, 4.76], [-3.846, 7.693, 4.76], [-3.846, 11.539, 4.76], [-0.058, 5.777, 6.082], [0.076, 9.61, 6.123], [-3.892, 5.772, 6.127], [-3.782, 9.613, 6.125], [-0.037, 1.916, 6.158], [1.899, 5.788, 7.344], [-1.972, 5.759, 7.469], [-1.804, 9.596, 7.486], [-5.815, 5.761, 7.514], [-1.922, 1.905, 7.613], [1.83, 3.939, 8.753], [1.882, 7.557, 8.884], [-1.857, 7.658, 8.875], [-1.947, 3.905, 8.92], [-5.68, 3.818, 8.881], [-3.88, 8.357, 9.959], [-3.775, 10.772, 10.025], [-0.025, 4.322, 10.232], [0.004, 6.908, 10.333], [-3.816, 4.089, 10.331], [-5.526, 6.283, 11.053], [-1.115, 9.691, 11.44], [2.287, 8.33, 11.603], [-2.526, 6.903, 11.799], [1.156, 5.236, 12.559], [-3.837, 9.527, 12.282], [-0.208, 2.89, 12.409], [-3.91, 4.757, 12.709], [-0.064, 7.629, 12.861], [-6.554, 4.301, 13.144], [-2.811, 2.362, 13.615], [-4.733, 7.151, 14.065], [-1.473, 5.243, 14.043], [2.452, 7.037, 14.46], [-2.06, 9.076, 14.363], [-0.264, 2.381, 15.136], [-4.142, 4.321, 15.444], [1.013, 4.797, 15.508], [-2.879, 6.726, 16.093], [-6.772, 3.819, 15.848], [-2.784, 2.09, 16.368], [-4.084, 9.076, 16.586], [-0.18, 7.316, 15.914], [-5.671, 6.406, 17.081], [-1.446, 4.53, 17.109], [2.811, 8.155, 17.668], [-1.418, 10.035, 17.636], [1.221, 5.49, 18.163], [-2.683, 7.25, 18.827], [0.063, 3.056, 18.898], [-3.922, 4.783, 18.384], [-3.872, 9.769, 19.241], [0.02, 7.842, 18.649], [-6.446, 4.492, 19.616], [-2.567, 2.553, 19.306], [-5.313, 7.531, 20.286], [-0.807, 5.492, 20.384]]}, "structure_relaxed_in_r2scan": {"lattice_angstrom": [[3.846, 7.693, 0.0], [-7.693, 3.846, 0.0], [-2.9, 1.104, 34.726]], "species": ["Mg", "Mg", "Mg", "Mg", "Au", "Au", "Au", "Au", "Mg", "Mg", "Mg", "Mg", "Mg", "Si", "Si", "Si", "Si", "Si", "Si", "Si", "Si", "Si", "Si", "Si", "Si", "Si", "Si", "Si", "Si", "Si", "Si", "Si", "Si", "Si", "Si", "Si", "Si", "Si", "Si", "Si", "Si", "Si", "Si", "Si", "Si", "Si", "Si", "Si", "Si", "Si", "Si", "Si", "Si", "Si", "Si", "Si", "Si", "Si", "Si", "Si", "Si", "Si", "Si", "Si", "Si", "Si", "Si", "Si", "Si", "Si", "Si", "Si", "Si", "Si", "Si", "Si", "Si", "Si", "Si", "Si", "Si", "Si", "Si", "Si", "Si", "Si", "Si", "Si", "Si", "Si", "Si", "Si", "Si", "Mg", "Mg", "Mg", "Mg", "Mg", "Au", "Au", "Au", "Au", "Mg", "Mg", "Mg", "Mg", "Mg", "Mg", "Mg", "Mg", "Au", "Au", "Au", "Au", "Mg", "Mg", "Mg", "Mg", "Mg", "Mg", "Mg", "Mg", "Au", "Au", "Au", "Au", "Mg", "Mg", "Mg", "Mg"], "cartesian_positions_angstrom": [[1.481, 8.208, -14.042], [-2.967, 10.122, -14.062], [-1.045, 3.393, -13.619], [-4.997, 5.296, -13.179], [0.064, 5.811, -12.903], [0.058, 0.974, -12.698], [-3.656, 2.878, -12.427], [-3.859, 7.754, -12.286], [-1.153, 8.205, -12.578], [2.524, 6.509, -11.82], [-2.28, 5.126, -11.61], [1.115, 3.753, -11.486], [-6.011, 3.337, -11.046], [-0.022, 1.709, -10.316], [0.003, 6.558, -10.334], [0.025, 9.128, -10.232], [-3.903, 6.535, -10.01], [-3.813, 8.937, -9.947], [-5.849, 5.795, -8.876], [-1.901, 1.882, -8.92], [1.862, 5.804, -8.875], [-1.873, 5.91, -8.869], [-1.822, 9.527, -8.747], [-1.926, 3.868, -7.599], [-5.721, 3.863, -7.502], [1.816, 3.862, -7.485], [1.971, 7.708, -7.479], [-1.894, 7.677, -7.341], [0.063, 7.688, -6.082], [-3.808, 3.852, -6.149], [-3.907, 7.697, -6.125], [-7.652, 3.847, -6.129], [-0.066, 3.852, -6.122], [0.0, 9.616, -4.76], [-3.846, 5.77, -4.76], [-3.846, 9.616, -4.76], [0.0, 1.923, -4.76], [0.0, 5.77, -4.76], [1.923, 5.77, -3.4], [-1.923, 1.923, -3.4], [-1.923, 5.77, -3.4], [-1.923, 9.616, -3.4], [-5.77, 5.77, -3.4], [1.923, 7.693, -2.04], [-1.923, 3.846, -2.04], [-1.923, 7.693, -2.04], [-5.77, 3.846, -2.04], [-5.77, 7.693, -2.04], [-3.846, 7.693, -0.68], [-7.693, 3.846, -0.68], [0.0, 3.846, -0.68], [0.0, 7.693, -0.68], [-3.846, 3.846, -0.68], [-3.846, 9.616, 0.68], [0.0, 1.923, 0.68], [0.0, 5.77, 0.68], [0.0, 9.616, 0.68], [-3.846, 5.77, 0.68], [-1.923, 5.77, 2.04], [-1.923, 9.616, 2.04], [-5.77, 5.77, 2.04], [1.923, 5.77, 2.04], [-1.923, 1.923, 2.04], [-1.923, 7.693, 3.4], [-5.77, 3.846, 3.4], [-5.77, 7.693, 3.4], [1.923, 7.693, 3.4], [-1.923, 3.846, 3.4], [0.0, 3.846, 4.76], [0.0, 7.693, 4.76], [-3.846, 3.846, 4.76], [-3.846, 7.693, 4.76], [-3.846, 11.539, 4.76], [-0.062, 5.775, 6.083], [0.068, 9.611, 6.123], [-3.887, 5.769, 6.13], [-3.785, 9.612, 6.125], [-0.038, 1.918, 6.15], [1.897, 5.786, 7.343], [-1.969, 5.756, 7.48], [-1.813, 9.601, 7.487], [-5.818, 5.754, 7.504], [-1.919, 1.903, 7.602], [1.823, 3.936, 8.749], [1.876, 7.553, 8.872], [-1.858, 7.66, 8.877], [-1.943, 3.891, 8.923], [-5.688, 3.822, 8.877], [-3.876, 8.371, 9.948], [-3.786, 10.773, 10.011], [-0.022, 4.334, 10.238], [0.002, 6.906, 10.338], [-3.823, 4.064, 10.316], [-5.517, 6.281, 11.05], [-1.098, 9.707, 11.489], [2.295, 8.339, 11.615], [-2.512, 6.957, 11.826], [1.171, 5.257, 12.581], [-3.816, 9.554, 12.288], [-0.176, 2.894, 12.433], [-3.888, 4.794, 12.702], [-0.047, 7.65, 12.907], [-6.525, 4.321, 13.183], [-2.784, 2.374, 13.628], [-4.708, 7.186, 14.068], [-1.461, 5.252, 14.045], [2.478, 7.038, 14.477], [-2.059, 9.103, 14.383], [-0.258, 2.391, 15.162], [-4.137, 4.347, 15.426], [1.016, 4.807, 15.466], [-2.862, 6.761, 16.092], [-6.764, 3.84, 15.884], [-2.785, 2.122, 16.35], [-4.08, 9.091, 16.592], [-0.165, 7.349, 15.867], [-5.65, 6.397, 17.085], [-1.47, 4.563, 17.115], [2.775, 8.168, 17.649], [-1.406, 10.006, 17.618], [1.203, 5.476, 18.143], [-2.712, 7.218, 18.863], [0.041, 3.034, 18.847], [-3.938, 4.751, 18.388], [-3.893, 9.761, 19.268], [-0.015, 7.807, 18.639], [-6.466, 4.483, 19.572], [-2.586, 2.527, 19.308], [-5.355, 7.526, 20.255], [-0.823, 5.465, 20.348]]}}, {"contact_face": "(101)", "contact_strains_percent": [2.5, -6.4], "area_angstrom2": 88.8, "formula": "Au18Mg37Si100", "electron_barrier_eV": 0.49, "hole_barrier_eV": 0.63, "interface_energy_J_per_m2": 0.91, "k_mesh": [4, 4, 1], "largest_force_eV_per_angstrom": 0.048, "relaxation_settled": true, "thickest_mixed_layer_angstrom": 1.4, "contact_atoms": 55, "contact_atoms_over_3.6_angstrom_from_the_semiconductors": 29, "structure_from_the_learned_potential": {"lattice_angstrom": [[3.846, 7.693, 0.0], [-7.693, 7.693, 0.0], [0.087, -0.87, 34.521]], "species": ["Mg", "Mg", "Au", "Au", "Mg", "Mg", "Mg", "Mg", "Au", "Au", "Mg", "Mg", "Mg", "Mg", "Mg", "Mg", "Au", "Au", "Si", "Si", "Si", "Si", "Si", "Si", "Si", "Si", "Si", "Si", "Si", "Si", "Si", "Si", "Si", "Si", "Si", "Si", "Si", "Si", "Si", "Si", "Si", "Si", "Si", "Si", "Si", "Si", "Si", "Si", "Si", "Si", "Si", "Si", "Si", "Si", "Si", "Si", "Si", "Si", "Si", "Si", "Si", "Si", "Si", "Si", "Si", "Si", "Si", "Si", "Si", "Si", "Si", "Si", "Si", "Si", "Si", "Si", "Si", "Si", "Si", "Si", "Si", "Si", "Si", "Si", "Si", "Si", "Si", "Si", "Si", "Si", "Si", "Si", "Si", "Si", "Si", "Si", "Si", "Si", "Si", "Si", "Si", "Si", "Si", "Si", "Si", "Si", "Si", "Si", "Si", "Si", "Si", "Si", "Si", "Si", "Si", "Mg", "Si", "Si", "Mg", "Mg", "Mg", "Au", "Mg", "Si", "Au", "Au", "Au", "Mg", "Mg", "Mg", "Mg", "Mg", "Mg", "Au", "Au", "Mg", "Mg", "Mg", "Mg", "Au", "Au", "Mg", "Mg", "Mg", "Mg", "Mg", "Mg", "Au", "Au", "Au", "Au", "Mg", "Mg", "Mg", "Mg"], "cartesian_positions_angstrom": [[-3.166, 14.307, -15.971], [-5.105, 10.48, -15.826], [-4.665, 7.914, -15.482], [-2.679, 11.767, -15.523], [0.6, 8.211, -15.622], [-1.42, 4.405, -15.496], [-0.324, 10.9, -14.621], [-2.414, 7.02, -14.32], [2.792, 7.33, -14.028], [0.739, 3.48, -13.987], [-3.081, 9.769, -13.576], [-4.55, 12.435, -13.492], [-5.169, 5.782, -13.54], [-6.277, 8.644, -13.253], [0.221, 6.041, -13.296], [-1.744, 2.074, -13.173], [-0.554, 8.66, -13.183], [-2.46, 4.645, -12.937], [-3.944, 7.692, -11.808], [-0.202, 3.841, -11.686], [3.122, 7.604, -11.5], [-3.04, 11.553, -11.476], [-0.551, 11.51, -11.477], [0.711, 7.74, -11.238], [-3.772, 9.576, -10.318], [-3.892, 5.838, -10.28], [-0.087, 1.923, -10.274], [-3.824, 13.43, -10.214], [0.054, 5.706, -10.206], [-0.01, 9.656, -10.084], [-5.76, 9.631, -8.974], [-1.938, 5.788, -8.915], [-5.762, 5.854, -8.838], [1.956, 5.674, -8.821], [-1.959, 9.546, -8.804], [-1.909, 1.995, -8.777], [-1.933, 11.553, -7.52], [1.932, 7.677, -7.51], [-5.768, 7.759, -7.499], [-5.767, 11.476, -7.476], [-1.916, 3.912, -7.461], [-1.925, 7.65, -7.458], [3.848, 7.702, -6.131], [0.007, 3.849, -6.112], [0.013, 7.682, -6.125], [-0.012, 11.548, -6.131], [-3.855, 7.695, -6.117], [-3.839, 11.53, -6.126], [0.0, 1.923, -4.76], [0.0, 5.77, -4.76], [0.0, 9.616, -4.76], [-3.846, 5.77, -4.76], [-3.846, 9.616, -4.76], [-3.846, 13.462, -4.76], [-1.923, 13.462, -3.4], [-5.77, 9.616, -3.4], [1.923, 5.77, -3.4], [1.923, 9.616, -3.4], [-1.923, 5.77, -3.4], [-1.923, 9.616, -3.4], [-5.77, 7.693, -2.04], [-5.77, 11.539, -2.04], [1.923, 7.693, -2.04], [-1.923, 3.846, -2.04], [-1.923, 7.693, -2.04], [-1.923, 11.539, -2.04], [0.0, 11.539, -0.68], [-3.846, 7.693, -0.68], [-3.846, 11.539, -0.68], [3.846, 7.693, -0.68], [0.0, 3.846, -0.68], [0.0, 7.693, -0.68], [-3.846, 5.77, 0.68], [-3.846, 9.616, 0.68], [-3.846, 13.462, 0.68], [0.0, 1.923, 0.68], [0.0, 5.77, 0.68], [0.0, 9.616, 0.68], [1.923, 9.616, 2.04], [-1.923, 5.77, 2.04], [-1.923, 9.616, 2.04], [-1.923, 13.462, 2.04], [-5.77, 9.616, 2.04], [1.923, 5.77, 2.04], [-1.923, 3.846, 3.4], [-1.923, 7.693, 3.4], [-1.923, 11.539, 3.4], [-5.77, 7.693, 3.4], [-5.77, 11.539, 3.4], [1.923, 7.693, 3.4], [3.846, 7.693, 4.76], [0.0, 3.846, 4.76], [0.0, 7.693, 4.76], [0.0, 11.539, 4.76], [-3.846, 7.693, 4.76], [-3.846, 11.539, 4.76], [0.013, 1.937, 6.136], [-0.016, 5.748, 6.145], [0.016, 9.652, 6.18], [-3.855, 5.742, 6.143], [-3.838, 9.594, 6.082], [-3.872, 13.484, 6.076], [-1.983, 13.453, 7.437], [-5.72, 9.635, 7.461], [1.941, 5.739, 7.49], [-1.974, 9.665, 7.495], [-1.94, 5.638, 7.529], [-1.877, 2.004, 7.555], [-5.841, 7.678, 8.787], [-5.049, 11.5, 8.773], [-2.595, 11.639, 8.792], [-2.021, 7.627, 8.776], [1.823, 7.714, 8.822], [-1.554, 3.845, 9.04], [3.754, 7.657, 10.161], [0.682, 4.967, 10.194], [-3.979, 7.55, 10.229], [-0.12, 7.681, 10.243], [-2.096, 9.72, 10.505], [-5.944, 9.814, 10.856], [0.817, 10.176, 10.97], [-1.417, 12.246, 11.048], [-2.382, 5.579, 11.082], [-3.743, 13.418, 11.49], [-3.814, 8.871, 12.288], [2.104, 4.369, 12.531], [-0.051, 0.584, 12.594], [1.234, 6.968, 12.592], [-0.53, 3.245, 12.804], [-5.303, 6.717, 12.874], [-2.863, 11.231, 13.248], [-1.361, 8.328, 13.175], [-3.624, 4.262, 13.388], [1.062, 9.475, 13.767], [-1.126, 5.676, 13.697], [-5.739, 9.7, 14.036], [-3.966, 13.772, 14.295], [-0.776, 1.009, 15.351], [1.115, 4.769, 15.109], [-3.3, 9.027, 15.139], [-1.59, 12.837, 15.272], [-0.92, 10.263, 15.63], [-2.969, 6.436, 15.473], [0.169, 7.46, 15.758], [-1.625, 3.756, 15.85], [-3.844, 11.393, 16.424], [-5.614, 7.629, 16.414], [1.059, 2.535, 16.586], [2.678, 6.421, 16.728], [0.968, 9.604, 17.458], [-1.223, 5.835, 17.612], [-2.299, 8.411, 17.755], [-4.089, 4.627, 17.766], [1.476, 4.592, 18.409], [-0.272, 0.843, 18.479]]}, "structure_relaxed_in_r2scan": {"lattice_angstrom": [[3.846, 7.693, 0.0], [-7.693, 7.693, 0.0], [0.14, -0.928, 34.459]], "species": ["Mg", "Mg", "Au", "Au", "Mg", "Mg", "Mg", "Mg", "Au", "Au", "Mg", "Mg", "Mg", "Mg", "Mg", "Mg", "Au", "Au", "Si", "Si", "Si", "Si", "Si", "Si", "Si", "Si", "Si", "Si", "Si", "Si", "Si", "Si", "Si", "Si", "Si", "Si", "Si", "Si", "Si", "Si", "Si", "Si", "Si", "Si", "Si", "Si", "Si", "Si", "Si", "Si", "Si", "Si", "Si", "Si", "Si", "Si", "Si", "Si", "Si", "Si", "Si", "Si", "Si", "Si", "Si", "Si", "Si", "Si", "Si", "Si", "Si", "Si", "Si", "Si", "Si", "Si", "Si", "Si", "Si", "Si", "Si", "Si", "Si", "Si", "Si", "Si", "Si", "Si", "Si", "Si", "Si", "Si", "Si", "Si", "Si", "Si", "Si", "Si", "Si", "Si", "Si", "Si", "Si", "Si", "Si", "Si", "Si", "Si", "Si", "Si", "Si", "Si", "Si", "Si", "Si", "Mg", "Si", "Si", "Mg", "Mg", "Mg", "Au", "Mg", "Si", "Au", "Au", "Au", "Mg", "Mg", "Mg", "Mg", "Mg", "Mg", "Au", "Au", "Mg", "Mg", "Mg", "Mg", "Au", "Au", "Mg", "Mg", "Mg", "Mg", "Mg", "Mg", "Au", "Au", "Au", "Au", "Mg", "Mg", "Mg", "Mg"], "cartesian_positions_angstrom": [[-3.135, 14.334, -16.026], [-5.118, 10.503, -15.791], [-4.672, 7.944, -15.507], [-2.702, 11.801, -15.552], [0.581, 8.243, -15.593], [-1.39, 4.432, -15.485], [-0.344, 10.913, -14.64], [-2.432, 7.037, -14.302], [2.833, 7.322, -14.045], [0.74, 3.487, -13.95], [-3.078, 9.794, -13.574], [-4.534, 12.432, -13.48], [-5.175, 5.8, -13.573], [-6.263, 8.646, -13.258], [0.203, 6.062, -13.28], [-1.753, 2.066, -13.175], [-0.581, 8.7, -13.141], [-2.5, 4.653, -12.897], [-3.964, 7.675, -11.785], [-0.29, 3.855, -11.672], [3.092, 7.601, -11.491], [-3.004, 11.553, -11.462], [-0.528, 11.5, -11.424], [0.69, 7.723, -11.213], [-3.767, 9.572, -10.316], [-3.878, 5.836, -10.248], [-0.087, 1.927, -10.285], [-3.822, 13.428, -10.212], [0.048, 5.691, -10.181], [-0.003, 9.638, -10.047], [-5.762, 9.631, -8.983], [-1.93, 5.784, -8.891], [-5.765, 5.848, -8.833], [1.961, 5.664, -8.822], [-1.964, 9.538, -8.793], [-1.893, 1.974, -8.766], [-1.936, 11.549, -7.523], [1.935, 7.663, -7.509], [-5.765, 7.758, -7.503], [-5.764, 11.468, -7.475], [-1.911, 3.898, -7.456], [-1.926, 7.646, -7.445], [3.849, 7.702, -6.132], [0.01, 3.848, -6.111], [0.018, 7.681, -6.124], [-0.015, 11.544, -6.133], [-3.858, 7.694, -6.115], [-3.837, 11.529, -6.125], [0.0, 1.923, -4.76], [0.0, 5.77, -4.76], [0.0, 9.616, -4.76], [-3.846, 5.77, -4.76], [-3.846, 9.616, -4.76], [-3.846, 13.462, -4.76], [-1.923, 13.462, -3.4], [-5.77, 9.616, -3.4], [1.923, 5.77, -3.4], [1.923, 9.616, -3.4], [-1.923, 5.77, -3.4], [-1.923, 9.616, -3.4], [-5.77, 7.693, -2.04], [-5.77, 11.539, -2.04], [1.923, 7.693, -2.04], [-1.923, 3.846, -2.04], [-1.923, 7.693, -2.04], [-1.923, 11.539, -2.04], [0.0, 11.539, -0.68], [-3.846, 7.693, -0.68], [-3.846, 11.539, -0.68], [3.846, 7.693, -0.68], [0.0, 3.846, -0.68], [0.0, 7.693, -0.68], [-3.846, 5.77, 0.68], [-3.846, 9.616, 0.68], [-3.846, 13.462, 0.68], [0.0, 1.923, 0.68], [0.0, 5.77, 0.68], [0.0, 9.616, 0.68], [1.923, 9.616, 2.04], [-1.923, 5.77, 2.04], [-1.923, 9.616, 2.04], [-1.923, 13.462, 2.04], [-5.77, 9.616, 2.04], [1.923, 5.77, 2.04], [-1.923, 3.846, 3.4], [-1.923, 7.693, 3.4], [-1.923, 11.539, 3.4], [-5.77, 7.693, 3.4], [-5.77, 11.539, 3.4], [1.923, 7.693, 3.4], [3.846, 7.693, 4.76], [0.0, 3.846, 4.76], [0.0, 7.693, 4.76], [0.0, 11.539, 4.76], [-3.846, 7.693, 4.76], [-3.846, 11.539, 4.76], [0.009, 1.937, 6.129], [-0.017, 5.749, 6.146], [0.017, 9.651, 6.176], [-3.852, 5.745, 6.137], [-3.842, 9.591, 6.075], [-3.876, 13.484, 6.08], [-1.981, 13.465, 7.428], [-5.728, 9.638, 7.446], [1.939, 5.739, 7.496], [-1.979, 9.679, 7.48], [-1.944, 5.643, 7.528], [-1.874, 2.013, 7.546], [-5.862, 7.687, 8.787], [-5.032, 11.49, 8.761], [-2.577, 11.652, 8.784], [-2.051, 7.639, 8.761], [1.812, 7.732, 8.82], [-1.517, 3.845, 9.049], [3.73, 7.666, 10.166], [0.704, 4.998, 10.181], [-4.003, 7.533, 10.222], [-0.147, 7.71, 10.229], [-2.134, 9.738, 10.496], [-5.97, 9.829, 10.862], [0.752, 10.231, 10.946], [-1.396, 12.264, 11.087], [-2.388, 5.565, 11.064], [-3.739, 13.475, 11.552], [-3.849, 8.884, 12.284], [2.077, 4.404, 12.548], [-0.01, 0.561, 12.646], [1.236, 6.996, 12.575], [-0.549, 3.235, 12.77], [-5.312, 6.721, 12.93], [-2.878, 11.247, 13.236], [-1.358, 8.334, 13.122], [-3.629, 4.269, 13.385], [1.066, 9.485, 13.747], [-1.109, 5.68, 13.67], [-5.738, 9.742, 14.044], [-3.969, 13.763, 14.356], [-0.785, 1.023, 15.345], [1.098, 4.786, 15.141], [-3.236, 9.0, 15.104], [-1.58, 12.831, 15.319], [-0.889, 10.264, 15.649], [-2.947, 6.415, 15.465], [0.145, 7.473, 15.718], [-1.627, 3.756, 15.822], [-3.856, 11.359, 16.378], [-5.551, 7.665, 16.376], [1.027, 2.549, 16.612], [2.639, 6.46, 16.78], [1.043, 9.574, 17.413], [-1.169, 5.814, 17.585], [-2.289, 8.38, 17.708], [-4.006, 4.604, 17.751], [1.562, 4.565, 18.443], [-0.205, 0.806, 18.483]]}}], "notes_on_the_results": {"notes": ["the search could add or remove atoms at the chemical potentials given, as if from a reservoir, and the interface energy includes what that gained; had the two crystals been their only source, with pure elements left over, the same cells would give 0.92 J/m², or less if those elements reacted in turn"]}, "run_times": ["structure search with the learned potential PET-MAD, 2 runs (130 to 155 atoms): 672 to 733 s each on 16 vCPUs (AMD EPYC).", "r²SCAN relaxation in our DFT code, 2 runs (130 to 155 atoms): 118 to 181 s each on 16 vCPUs (Intel Xeon).", "r²SCAN single point in our DFT code (130 atoms): 231 s on 16 vCPUs (AMD EPYC).", "r²SCAN single point in our DFT code (155 atoms): 173 s on 16 vCPUs (AMD EPYC)."]}